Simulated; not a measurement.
{"formula": "HfTi2NiPd3As4", "space_group": "Pm", "property": "plasma frequency and Fermi velocity", "method": {"name": "r²SCAN", "program": "The DFT code and BoltzTraP2 26.3.1", "known_error": "In our tests on 28 metals, its plasma frequencies missed the measured ones by 13% in the median and were mostly too high, most of all in the magnets Fe and FeSn, at 1.7 and 2.6 times the measured."}, "notes": ["BoltzTraP2 interpolated the bands from 2263 irreducible k-points. The sums over the Fermi surface are at 300 K, without spin–orbit coupling. The plasma frequency is Drude's, unscreened. All electrons are taken to have one mean free path λ, which isn't calculated. Correlations that make electrons heavier are left out."], "caution": "Some of these results are doubtful; see the notes after them.", "structure": {"cell": {"a": 6.344, "b": 3.818, "c": 7.488, "beta": 90.5}, "sites": [["Hf", "1a", 0, 0, 0], ["Ti", "1b", 0.0796, 0.5, 0.3708], ["Ti", "1b", 0.5754, 0.5, 0.5088], ["Ni", "1b", 0.6903, 0.5, 0.1335], ["Pd", "1a", 0.4018, 0, 0.2463], ["Pd", "1a", 0.8898, 0, 0.6272], ["Pd", "1b", 0.1711, 0.5, 0.7478], ["As", "1a", 0.307, 0, 0.5651], ["As", "1a", 0.7928, 0, 0.3089], ["As", "1b", 0.2988, 0.5, 0.0622], ["As", "1b", 0.744, 0.5, 0.8217]], "relaxed_in": "r²SCAN", "starting_structure": "a calculated one from the Open Quantum Materials Database"}, "values": {"plasma_frequency_eV": 0.87, "rms_fermi_velocity_1e5_m_per_s": 1.78, "resistivity_times_mean_free_path_1e-16_ohm_m2": 131, "lowest_plasma_frequency_eV": 0.65, "highest_plasma_frequency_eV": 0.97, "resistivity_times_mean_free_path_along_best_axis_1e-16_ohm_m2": 103, "resistivity_times_mean_free_path_along_worst_axis_1e-16_ohm_m2": 231}, "ground_state": {"method": "r²SCAN", "program": "dft", "energy_above_hull_meV_per_atom": 36, "magnetic_order": "none"}, "notes_on_the_results": {"notes": ["The plasma frequency is 0.97 eV at 13° from [101], 0.95 along b and 0.65 at 3° from [10−1], with a root mean square of 0.87. On their own k-mesh, these sums have 0.15 states per eV and atom at the Fermi level.", "The resistivity times λ is 103 × 10⁻¹⁶ Ω m² along b, 113 at 15° from [101] and 231 at 6° from [10−1], with a harmonic mean of 131.", "In this method it has few carriers, whose number rests on a slight overlap of the bands, so these figures are only rough."]}, "run_times": {"this_property": ["r²SCAN single point with band energies, 8 runs (11 atoms, 240 k-points): from 22 s (bands at 116 k-points) to 95 s (bands at 819 k-points) on 16 vCPUs, summing to 6.1 min.", "BoltzTraP2, band interpolation and Boltzmann transport, 4 runs (11 atoms): from 2 s (4 bands, 116 irreducible k-points) to 26 s (5 bands, 2,263 irreducible k-points) on 4 vCPUs (AMD EPYC), summing to 36 s.", "Together these used 1.7 vCPU-hours."]}}